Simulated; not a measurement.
{"formula": "Zr9Ni2P4", "space_group": "P4/mbm", "property": "relaxed structure and formation energy", "method": {"name": "r²SCAN", "program": "dft", "known_error": "On compounds other than oxides and halides in our tests, it missed measured formation enthalpies by 0.06 eV per atom and volumes by 1.6% on average. Its competing phases and elements may have used any of our builds. Put on one zero, their energies agreed within 0.13 meV per atom in nine of ten, but about one magnetic run in fifty ended in another state."}, "notes": ["A learned potential took the relaxation's first steps, and DFT finished it. No distortion of lower symmetry was looked for, except any that an order of spins or orbitals brings, so the crystal may be unstable against one.", "The hull is built from a list of measured and predicted phases of these elements, in the same method. Most of those were relaxed by a learned potential and then loosely by DFT, which in a few left the potential's cell as it was.", "In our tests the cohesive energies of 22 transition metals missed by 0.4 eV per atom on average, and a compound carries its elements' errors in proportion.", "The states at the Fermi level are averaged over about 0.1 eV.", "A label such as Zr1 counts that element's sites, in the structure's order.", "The formation energy is relative to ω-Zr (lower in r²SCAN than its usual form), ferromagnetic fcc Ni and black P (measured enthalpies usually start from red P or else from white P, which lies higher).", "Our list of phases has no other structure of this formula, so none was compared."], "structure": {"cell": {"a": 12.046, "c": 3.692}, "sites": [["Zr", "2a", 0, 0, 0], ["Zr", "4g", 0.0963, 0.5963, 0], ["Zr", "4h", 0.3808, 0.8808, 0.5], ["Zr", "8j", 0.1039, 0.8185, 0.5], ["Ni", "4g", 0.2545, 0.7545, 0], ["P", "8i", 0.0564, 0.2246, 0]], "relaxed_in": "r²SCAN", "before_relaxation": {"source": "a measured one from the Crystallography Open Database", "space_group": "P4/mbm", "cell": {"a": 12.086, "c": 3.643}, "sites": [["Zr", "2a", 0, 0, 0], ["Zr", "4g", 0.0941, 0.5941, 0], ["Zr", "4h", 0.3788, 0.8788, 0.5], ["Zr", "8j", 0.1025, 0.8178, 0.5], ["Ni", "4g", 0.2538, 0.7538, 0], ["P", "8i", 0.0563, 0.2238, 0]]}}, "values": {"formation_energy_eV_per_atom": -1.072, "energy_above_hull_meV_per_atom": 0, "cohesive_energy_eV_per_atom": 6.01, "band_gap_eV": 0.0, "states_at_fermi_level_per_eV_per_atom": 0.95, "unenhanced_sommerfeld_coefficient_mJ_per_K2_per_mol_of_atoms": 2.25, "density_g_per_cm3": 6.59, "volume_Å3_per_atom": 17.86, "magnetic_order": "none", "dimensions_of_bonding": 3, "is_polar": false, "nearest_neighbours_Å": {"Ni–P": 2.31, "Zr–Ni": 2.69, "Zr–P": 2.72}, "neighbours": {"Zr1": "4 P at 2.79 Å and 10 Zr (8 at 3.12 and 2 at 3.69 Å)", "Zr2": "1 Ni at 2.69 Å, 2 P at 2.84 Å and 11 Zr (9 at 3.20 to 3.28 and 2 at 3.69 Å)", "Zr3": "4 P at 2.74 Å, 2 Ni at 2.84 Å and 10 Zr at 3.20 to 3.69 Å", "Zr4": "2 Ni at 2.70 Å, 4 P (2 at 2.72 and 2 at 2.79 Å) and 11 Zr at 3.12 to 3.69 Å", "Ni": "2 P at 2.31 Å (108° apart) and 7 Zr (1 at 2.69, 4 at 2.70 and 2 at 2.84 Å)", "P": "1 Ni at 2.31 Å and 8 Zr at 2.72 to 2.84 Å"}, "shortest_distances_of_other_pairs_Å": {"Ni–Ni": 3.69}, "lowest_mixture_of_other_formulas": [{"formula": "Zr2NiP", "space_group": "P2_1/m", "share_of_atoms": 0.533, "formation_energy_eV_per_atom": -1.082, "structure_is_from": "the Materials Project"}, {"formula": "Zr3P", "space_group": "P4_2/n", "share_of_atoms": 0.32, "formation_energy_eV_per_atom": -0.944, "structure_is_from": "the Materials Project"}, {"formula": "Zr7P4", "space_group": "C2/m", "share_of_atoms": 0.147, "formation_energy_eV_per_atom": -1.286, "structure_is_from": "the Materials Project"}], "energy_above_that_mixture_meV_per_atom": -4}, "measured": ["Measured at 296 K: a = 12.086 Å and c = 3.643 Å (Kleinke and Franzen, Inorganic Chemistry, 1996; COD 4323888). The relaxed volume is 0.7% larger. In the measured cell, the relaxed fractional coordinates put every atom within 0.04 Å of its measured place.", "Measured: volume 17.74 Å³/atom (296 K, diffraction)."], "notes_on_the_results": {"notes": ["Through their 4 P, Zr1 and Zr4 each share edges with 8 Zr, and corners with 12 Zr (Zr–P–Zr 72 to 142°). Through its 2 P, Zr2 shares corners with 14 Zr (Zr–P–Zr 70 to 138°). Through its 4 P, Zr3 shares edges with 6 Zr, and corners with 16 Zr (Zr–P–Zr 70 to 142°). That count leaves out Ni.", "The relaxed crystal is itself among the listed phases, one from the Materials Project, and the Materials Project or the COD lists a sample in its space group.", "No lower state came from starting with parallel or opposed spins."]}, "run_times": {"relaxation_and_ground_state": ["r²SCAN single point, 2 runs (30 atoms): 31 s (56 k-points, light settings) and 92 s (16 k-points, spin-polarised) on 4 vCPUs (AMD EPYC).", "r²SCAN single point, 21 runs: from 9 s (30 atoms, 90 k-points, light settings) to 1.9 min (30 atoms, 56 k-points, spin-polarised, light settings) on 16 vCPUs, summing to 12 min.", "r²SCAN relaxation (30 atoms, 80 k-points, 5 steps): 26 s on 16 vCPUs (AMD EPYC).", "r²SCAN single point with band energies (30 atoms, 108 k-points, bands at 60 k-points): 38 s on 16 vCPUs (AMD EPYC).", "Together these used 3.6 vCPU-hours."]}}